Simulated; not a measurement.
{"material": "ZrO2 with La on 12.5% of the cation sites and compensating vacancies on 3.12% of the O sites, with the dopants filling adjacent cation planes in turn, normal to the polar phase's a axis, stress-free", "series": ["ZrO2 with 4 La on cation sites and 2 anion vacancies, in a cell of 32 formula units, stress-free: the dopants' arrangement changes", "ZrO2 with 4 X on cation sites and 2 anion vacancies, in a cell of 32 formula units, with the dopants filling adjacent cation planes in turn, normal to the polar phase's a axis, stress-free: the element X changes"], "method": "Plane-wave PAW DFT in our DFT code, with static nuclei, in a neutral periodic cell of 32 formula units, Zr28La4O62. Structures were searched with the learned potential PET-MAD, which also proposed the steps, and relaxed on r²SCAN+rVV10's forces at the k-point (¼, ¼, ¼). Values in r²SCAN, PBEsol and LDA are each relaxed again in that functional, on its own lattice, and HSE06's are single points on the r²SCAN+rVV10 structures. Energies, gaps and charges are taken on four k-points that include Γ, after a search for lower electronic states, which also tries spin in the main method, and in the others if the gap is narrow. A gap is between the last filled and the first empty level there, a defect's included. The smooth cutoff is centred at 570 eV, or 510 eV in HSE06. The cell's edges are free and its angles held. The polar phase's long axis is a, its polar and spacer layers alternate along b, and its polar axis is c. Space groups are those of the pure oxides. The starting state was tested for a plateau by relaxing its atoms further, towards 0.001 eV/Å, and then its cell if they moved, and any fall of over 0.5 meV per formula unit was kept. The reversed states and any minimum on a route weren't tested so. Coordinations are Hoppe's effective ones, with their weighted bond lengths. The dopants' and vacancies' sites aren't searched again in the reversed state, so it can differ in energy. Uniform reversal is a climbing elastic band on which the rows of anions along c are held in step, as is the ions' net shift along a and b. The atoms are otherwise free. A barrier is its top over the starting state. That top wasn't tested for a second unstable direction, so a lower way may lie beside it. The polarisation is half the charge that a reversal moves along c, by Berry phases. Those phases, and the images' and the reversed state's energies, are at (¼, ¼, ¼). The steepest slope is the field along c at which the band's own path would run downhill throughout. Nothing is relaxed in a field, so it only estimates the intrinsic coercive field. Real films switch by nuclei and moving walls, at lower fields. The free path holds no atoms, and its barrier depends on the cell's size. It was searched with PET-MAD, on which its way between the saddles rests. The other methods have only the saddle that is highest in the main one.", "known_errors": ["The checks against measurements give mean differences, for r²SCAN+rVV10 unless another method is named. Our marks were set beforehand. A value's is in brackets, and changes between compositions or stresses have to be within 50% of their size, with 80% going the right way.", "The polarisation by the tetragonal route, against spontaneous ones inferred from Y-doped HfO2 films: 12% off on 3 values (mark 20%). This met our marks.", "That polarisation, against √3 times the remanent one of (111) HfO2 films with Ce, Y or Zr: 2.1 times as large on 5 values (mark 20%); the changes are 46% off; 2 of 2 go the right way. This missed our marks. A remanent value counts only the part of a film that is polar and switches.", "The steepest slope of a uniform reversal's energy against its polarisation, on the route where it's least, against the coercive fields along c of (111) HfO2 films with Ce, Y or Zr: 7.7 times as large on 5 values (mark 50%). This missed our marks. Films switch by nuclei and moving walls.", "Barriers have no measured values. Other dopants weren't checked, nor the effects of vacancies or strain.", "VASP's r²SCAN+rVV10 differs by 4% on 22 barriers (of 74 meV per formula unit on average).", "In undoped crystals, on 24 barriers (of 106 meV per formula unit on average), the differences from the RPA are 5% for r²SCAN+rVV10, 7% for r²SCAN, 5% for PBEsol, 9% for LDA and 12% for HSE06.", "The free path is searched twice, the second time harder, and the lower sound one is kept. ", "Our DFT code warns that the Berry phases' mesh is coarse, but 2×2×4 k-points changed 15 polarisations by 0.3% at most.", "Another quasi-random arrangement of the dopants changed 48 uniform barriers by 11% on average, and 37 meV per formula unit at most."], "doubts": ["Some of these results are doubtful; see the notes after them."], "starting_state": {"r²SCAN+rVV10": {"a_b_c_A": [5.302, 5.148, 5.149], "volume_per_cation_site_A3": 35.13, "by_element": {"La": {"coordination": 7.3, "bond_A": 2.446, "bader_charge_e": 2.15}, "Zr": {"coordination": 6.4, "bond_A": 2.14, "bader_charge_e": 2.68}, "O": {"coordination": 3.2, "bond_A": 2.153, "bader_charge_e": -1.35}}, "mean_anion_shifts_from_fluorite_A": {"tetragonal_along_a": 0.321, "polar_along_c": 0.225, "antipolar_along_c": 0.218}}, "gap_eV": {"r²SCAN+rVV10": 4.1, "HSE06": 5.21}}, "uniform_reversal": {"by the tetragonal structure": {"motion": "The threefold oxygens go back through their fluorite sites, and the same layers end polar.", "no_band_to_a_reversed_state": "In r²SCAN+rVV10 the reversed state relaxed to a structure nearer to the cubic phase. It ended 0.37 Å rms from the pure cubic phase, with 5 atoms over 0.7 Å from its sites, and 24% of the way to the antipolar phase.", "r²SCAN+rVV10": {"tetragonal_minimum": "a distorted one, in which only 52% of the Hf and Zr that could have eight bonds keep them", "anions'_mean_travel_against_the_cations_A": 0.229, "effective_charge_of_an_anion_over_that_travel_e": -1.99, "images": {"charge_switched_uC_per_cm2": [0.0, 6.7, 12.2, 18.3, 24.9, 33.4, 40.2], "energy_meV_per_formula_unit": [0.0, 7.9, 16.4, 13.8, 4.9, -12.0, -23.4], "largest_force_left_eV_per_A": 0.06}}, "top": {"r²SCAN+rVV10": {"a_b_c_A": [5.264, 5.179, 5.157], "volume_per_cation_site_A3": 35.14, "by_element": {"La": {"coordination": 7.4, "bond_A": 2.443, "bader_charge_e": 2.15}, "Zr": {"coordination": 6.4, "bond_A": 2.141, "bader_charge_e": 2.68}, "O": {"coordination": 3.2, "bond_A": 2.155, "bader_charge_e": -1.35}}, "mean_anion_shifts_from_fluorite_A": {"tetragonal_along_a": 0.265, "polar_along_c": 0.149, "antipolar_along_c": 0.142}}, "gap_eV": {"r²SCAN+rVV10": 4.01, "HSE06": 5.14}}}, "with the layers changing roles": {"motion": "The spacer layers turn polar as the polar ones turn into spacers. Halfway is the Pbcn structure, or the tetragonal one where the antipolar shift vanishes.", "no_band_to_a_reversed_state": "In r²SCAN+rVV10 the reversed state relaxed to a structure nearer to the cubic phase. It ended 0.37 Å rms from the pure cubic phase, with 5 atoms over 0.7 Å from its sites, and 24% of the way to the antipolar phase."}, "across the cation planes": {"motion": "The threefold oxygens go on through a plane of cations, by the Pbcm structure. That moves charge the opposite way to the other two routes.", "barrier_meV_per_formula_unit": {"r²SCAN+rVV10": 170.3, "r²SCAN": 177.3, "PBEsol": 165.7, "HSE06": 192.1}, "polarisation_uC_per_cm2": {"r²SCAN+rVV10": 68.9, "r²SCAN": 70.1, "PBEsol": 69.2}, "steepest_slope_as_a_field_there_and_back_MV_per_cm": {"r²SCAN+rVV10": [18.9, 13.3], "r²SCAN": [18.0, 13.8], "PBEsol": [17.8, 13.7]}, "reversed_state's_energy_meV_per_formula_unit": {"r²SCAN+rVV10": 38.9, "r²SCAN": 35.3, "PBEsol": 33.0}, "r²SCAN+rVV10": {"anions'_mean_travel_against_the_cations_A": 0.775, "effective_charge_of_an_anion_over_that_travel_e": -2.01, "images": {"charge_switched_uC_per_cm2": [0.0, 6.3, 12.5, 19.7, 30.7, 43.3, 57.5, 73.3, 92.0, 108.6, 122.2, 130.3, 137.8], "energy_meV_per_formula_unit": [0.0, 8.8, 34.1, 58.2, 87.2, 123.7, 156.9, 170.4, 152.6, 109.2, 72.0, 49.1, 38.9], "largest_force_left_eV_per_A": 0.06}}, "top": {"r²SCAN+rVV10": {"a_b_c_A": [5.357, 5.053, 5.137], "volume_per_cation_site_A3": 34.76, "by_element": {"La": {"coordination": 6.8, "bond_A": 2.412, "bader_charge_e": 2.13}, "Zr": {"coordination": 6.0, "bond_A": 2.126, "bader_charge_e": 2.66}, "O": {"coordination": 3.0, "bond_A": 2.132, "bader_charge_e": -1.34}}, "mean_anion_shifts_from_fluorite_A": {"tetragonal_along_a": 0.365, "polar_along_c": 0.635, "antipolar_along_c": 0.634}}, "gap_eV": {"r²SCAN+rVV10": 3.55, "HSE06": 4.59}}}}, "lowest_free_path_found": {"search": "PET-MAD relaxed 2 paths, towards 1 reversed state. The one that was kept, by its r²SCAN+rVV10 top, began as the route across the cation planes, taken by single rows of oxygen. It has 11 high summits in PET-MAD, of which r²SCAN+rVV10 refined 1.", "barrier_meV_per_formula_unit": {"r²SCAN+rVV10": 68.1, "r²SCAN": 66.0, "PBEsol": 60.9, "HSE06": 66.6}, "r²SCAN+rVV10": {"barrier_eV_per_cell": 2.18, "barrier_over_the_lowest_uniform_one": 0.4, "rows_of_oxygen_at_the_top": {"under a fifth of the way": 0, "on their way": 1, "over four fifths of the way": 7}}, "top": {"r²SCAN+rVV10": {"a_b_c_A": [5.33, 5.137, 5.16], "volume_per_cation_site_A3": 35.32, "by_element": {"La": {"coordination": 7.0, "bond_A": 2.415, "bader_charge_e": 2.14}, "Zr": {"coordination": 6.4, "bond_A": 2.142, "bader_charge_e": 2.67}, "O": {"coordination": 3.2, "bond_A": 2.153, "bader_charge_e": -1.34}}, "mean_anion_shifts_from_fluorite_A": {"tetragonal_along_a": 0.28, "polar_along_c": 0.967, "antipolar_along_c": 0.972}}, "gap_eV": {"r²SCAN+rVV10": 3.52, "HSE06": 4.62}}}, "r²SCAN+rVV10_structure_at_the_top_across_the_cation_planes": {"cell_A": [[10.713, 0.0, 0.0], [0.0, 10.107, 0.0], [0.0, 0.0, 10.274]], "fractional_positions": {"La": "0.0054 0.0023 0.9700; 0.0031 0.9933 0.4660; 0.9932 0.2575 0.2246; 0.9988 0.7392 0.7402", "Zr": "0.9891 0.2411 0.7156; 0.9948 0.5302 0.9899; 0.0164 0.5141 0.4701; 0.9887 0.7339 0.2186; 0.2401 0.0140 0.2202; 0.2310 0.0080 0.7200; 0.2781 0.2177 0.9694; 0.2633 0.2339 0.4743; 0.2391 0.5212 0.2410; 0.2400 0.5076 0.7083; 0.2734 0.7297 0.9694; 0.2745 0.7456 0.4854; 0.5231 0.0026 0.9687; 0.5165 0.0208 0.4751; 0.4821 0.2428 0.2186; 0.4853 0.2391 0.7258; 0.5148 0.5135 0.9648; 0.5117 0.5071 0.4678; 0.4834 0.7408 0.2105; 0.4854 0.7450 0.7186; 0.7343 0.0223 0.2286; 0.7350 0.0214 0.7248; 0.7600 0.2447 0.9849; 0.7648 0.2472 0.4821; 0.7274 0.5114 0.2409; 0.7327 0.5114 0.7206; 0.7570 0.7310 0.9700; 0.7470 0.7360 0.4711", "O": "0.1495 0.1389 0.0948; 0.1441 0.1355 0.3524; 0.1329 0.1619 0.5999; 0.1366 0.1668 0.8455; 0.0519 0.4731 0.2470; 0.2014 0.4237 0.4514; 0.0648 0.4210 0.6862; 0.1397 0.6380 0.0945; 0.1292 0.6824 0.3510; 0.1382 0.6420 0.5864; 0.1439 0.5963 0.8591; 0.0704 0.9157 0.2240; 0.2060 0.9232 0.5114; 0.0515 0.9547 0.7252; 0.2069 0.9064 0.9436; 0.3849 0.0918 0.0939; 0.3820 0.1060 0.3451; 0.3795 0.1037 0.6003; 0.3804 0.0942 0.8489; 0.2991 0.3348 0.1965; 0.4408 0.3273 0.4828; 0.3134 0.3303 0.7449; 0.4407 0.3307 0.9785; 0.3784 0.5907 0.0991; 0.3796 0.6156 0.3513; 0.3823 0.5967 0.5965; 0.3833 0.6000 0.8438; 0.3160 0.8308 0.2117; 0.4543 0.8349 0.4988; 0.3045 0.8150 0.7197; 0.4547 0.8160 0.9842; 0.6176 0.1501 0.0965; 0.6218 0.1542 0.3476; 0.6224 0.1518 0.5984; 0.6246 0.1522 0.8508; 0.5471 0.4256 0.2535; 0.6969 0.4349 0.4586; 0.5612 0.4193 0.7228; 0.6888 0.4222 0.9501; 0.6263 0.6372 0.1000; 0.6192 0.6611 0.3496; 0.6230 0.6461 0.5987; 0.6241 0.6529 0.8456; 0.5696 0.9153 0.2255; 0.7016 0.9268 0.4948; 0.5586 0.9254 0.7486; 0.7052 0.9188 0.9861; 0.8582 0.1043 0.1005; 0.8566 0.1195 0.3509; 0.8712 0.1126 0.6005; 0.8634 0.1339 0.8435; 0.7859 0.3381 0.1906; 0.9420 0.3349 0.4611; 0.8150 0.3405 0.6890; 0.9637 0.3409 0.9855; 0.8595 0.6027 0.1144; 0.8712 0.6170 0.5945; 0.8645 0.5825 0.8572; 0.8361 0.8498 0.2803; 0.8758 0.6152 0.3540; 0.8059 0.8421 0.7405; 0.9519 0.7776 0.9876"}}, "notes_on_the_results": {"doubts": ["Of two searches for the stress-free polar phase, before any neutral vacancy was added, the less distorted cell was kept, which lay 23% of the way to another phase or variant. The other, at 27%, was 6 meV per formula unit lower in r²SCAN+rVV10.", "In LDA, the polar phase distorted past our own limits for counting it as that phase, or changed its variant. It ended 0.37 Å rms from the pure polar phase, with 8 atoms over 0.7 Å from its sites, and 36% of the way to the tetragonal phase.", "On the route across the cation planes, in r²SCAN+rVV10, r²SCAN and PBEsol, an atom ends on another site than its own, as when it fills a vacancy. That hop is part of the route's energies and of the charge that it moves."]}, "run_times": ["tighter r²SCAN+rVV10 relaxations of the phases in our DFT code, 4 runs (94 atoms): 67 to 87 s each on 8 vCPUs (Intel Xeon).", "one route's r²SCAN+rVV10 relaxations and elastic bands in our DFT code, with starts and steps from PET-MAD, 3 runs (94 atoms): 1,155 to 3,412 s each on 8 vCPUs (Intel Xeon).", "a search for paths with PET-MAD, and its r²SCAN+rVV10 saddles in our DFT code, 2 runs (94 atoms): 1,212 to 1,536 s each on 16 vCPUs (Intel Xeon).", "r²SCAN+rVV10 single points in our DFT code, with a search for lower electronic states and Bader charges (94 atoms): 1,543 s on 8 vCPUs (Intel Xeon).", "the phases, bands and saddle relaxed again in r²SCAN, in our DFT code, with steps from PET-MAD (94 atoms): 1,093 s on 8 vCPUs (Intel Xeon).", "tighter r²SCAN relaxations of the phases in our DFT code (94 atoms): 231 s on 8 vCPUs (Intel Xeon).", "r²SCAN single points in our DFT code, with a search for lower electronic states (94 atoms): 697 s on 8 vCPUs (Intel Xeon).", "the phases, bands and saddle relaxed again in PBEsol, in our DFT code, with steps from PET-MAD (94 atoms): 1,080 s on 8 vCPUs (Intel Xeon).", "tighter PBEsol relaxations of the phases in our DFT code (94 atoms): 403 s on 8 vCPUs (Intel Xeon).", "PBEsol single points in our DFT code, with a search for lower electronic states (94 atoms): 269 s on 8 vCPUs (Intel Xeon).", "the phases, bands and saddle relaxed again in LDA, in our DFT code, with steps from PET-MAD (94 atoms): 277 s on 8 vCPUs (Intel Xeon).", "tighter LDA relaxations of the phases in our DFT code (94 atoms): 237 s on 8 vCPUs (Intel Xeon).", "LDA single points in our DFT code, with a search for lower electronic states (94 atoms): 130 s on 8 vCPUs (Intel Xeon).", "HSE06 single points in our DFT code, with a search for lower electronic states (94 atoms): 52 s on one H100.", "r²SCAN+rVV10 single points in our DFT code, with a search for lower electronic states and Berry phases (94 atoms): 1,132 s on 8 vCPUs (Intel Xeon).", "r²SCAN single points in our DFT code, with a search for lower electronic states and Berry phases (94 atoms): 891 s on 8 vCPUs (Intel Xeon).", "PBEsol single points in our DFT code, with a search for lower electronic states and Berry phases (94 atoms): 245 s on 8 vCPUs (Intel Xeon)."]}